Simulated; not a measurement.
{"material": "amorphous Si₆₇Y₁₂Al₁₁La₁₀ oxynitride with 11% N", "family": "silicate, aluminate and oxynitride glasses", "design": {"Al": 11, "Mg": 0, "Sr": 0, "La": 10, "Y": 12, "Sc": 0, "Ta": 0, "Ti": 0, "nitrogen": 11}, "nominal_atomic_percent": {"Si": 24.46, "Y": 4.38, "Al": 4.02, "La": 3.65, "O": 56.51, "N": 6.98}, "method": "A learned potential (a NEP fitted to r²SCAN) cooled 16 melts of about 400 atoms from 3927 K at 7 K/ps in LAMMPS. Anions were kept from pairing in the melts, and any percentage of N in the name is of the anions. The densities and neighbours are the potential's, at 300 K, over the 16 that stayed amorphous. The mean coordination counts the anions around a cation, which lie within 2.4 Å of Al, 3.2 Å of La, 2.1 Å of Si and 3 Å of Y, or 0.1 Å more for nitrogen. The neighbours are counted in the same way. The rest are means over small cells, which the potential quenched faster. r²SCAN in the DFT code relaxed the atoms without spin, in a cell whose volume the potential had set, and HSE06 was run on the result. A gap lies between a cell's highest filled and lowest empty levels at Γ, so tail and defect states count. The formation energy is from the elements' crystals and O₂ and N₂ molecules, with no correction. The quench is many orders of magnitude faster than any real melt's, and the glass has no hydrogen or pores, so a deposited film may be denser or lighter. This composition may crystallise, unmix or lose nitrogen when it is really melted.", "check_against_measurements": {"summary": "This method's density was compared with 56 measurements on bulk silicate, aluminate and oxynitride glasses, of which 23 were new after the potential's last refit. It was 4% low on average and 11% low at worst, in the only glass with Ta, and a change between two glasses was off by 3.7% (root mean square). Only one glass had Ti, and every one with nitrogen also had Mg, Sr, Sc, Y or La. The number density is the same quantity over the known mean mass, so it has the same errors. No deposited film was compared, and nor was any gap, formation energy or coordination number.", "properties": {"density": {"bar": "met", "least_change_taken_as_resolved": "8%"}, "number density": {"bar": "met", "least_change_taken_as_resolved": "8%"}}}, "density_g_per_cm3": {"mean": 3.217, "standard_error": 0.011}, "atoms_per_nm3": {"mean": 71.92, "standard_error": 0.232}, "mean_coordination": {"mean": 4.6, "standard_error": 0.008}, "formation_energy_ev_per_atom": {"mean": -2.879, "standard_error": 0.005}, "r2scan_gap_ev": {"mean": 3.582, "standard_error": 0.077}, "hse06_gap_ev": {"mean": 4.733, "standard_error": 0.121}, "each_glass_density_g_per_cm3": [3.186, 3.251, 3.249, 3.19, 3.277, 3.109, 3.201, 3.226, 3.249, 3.218, 3.176, 3.257, 3.242, 3.193, 3.269, 3.183], "neighbours": {"Al": {"O": {"number": 3.677, "distance_angstrom": 1.779}, "N": {"number": 0.409, "distance_angstrom": 1.873}}, "La": {"O": {"number": 6.38, "distance_angstrom": 2.592}, "N": {"number": 0.624, "distance_angstrom": 2.701}}, "Si": {"O": {"number": 3.342, "distance_angstrom": 1.637}, "N": {"number": 0.666, "distance_angstrom": 1.717}}, "Y": {"O": {"number": 5.807, "distance_angstrom": 2.374}, "N": {"number": 0.571, "distance_angstrom": 2.487}}}, "small_cells": {"asked": 6, "relaxed": 6, "with_hse06": 6, "whose_relaxation_ended_early": 0, "with_crystalline_order": 0}, "run_times": ["a learned potential's quench at 7 K/ps in LAMMPS, 4 melts to a run, 4 runs (400 atoms): 3,786 to 3,868 s each on 4 vCPUs (AMD EPYC).", "a learned potential's quench of 6 small cells in LAMMPS (82 atoms): 195 s on 4 vCPUs (AMD EPYC).", "r²SCAN relaxation, 6 runs (77 to 82 atoms): 39 to 63 s each on 16 vCPUs (Intel Xeon).", "r²SCAN single point, 6 runs (77 to 82 atoms): 9 to 17 s each on 16 vCPUs (Intel Xeon).", "HSE06 single point, 6 runs (77 to 82 atoms): 22 to 28 s each on 16 vCPUs (Intel Xeon)."]}